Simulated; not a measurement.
{"material": "amorphous SiO₂/largely crystalline HfO₂ with an oxide layer of 75% Zr and 25% Ce", "family": "dipole layers between amorphous silica and largely crystalline hafnia", "design": {"dopant": "Ce", "codopant": "Zr", "share": 75}, "added_cations_1e14_per_cm2": {"Ce": 1.81, "Zr": 5.44}, "method": "Learned potentials made this structure. NEP89 quenched the two films, and PET-MAD relaxed them, and then, with every mass set to 25 u, melted the middle of the stack at 5000 K, held it at 3200 K for 4.5 ps, cooled it to 1400 K in 9 ps and then to 100 K, and relaxed it. r²SCAN at 500 eV (PAW, Γ point, dipole correction) then relaxed it for up to 12 steps, towards 0.12 eV/Å. Atoms tagged 0 stayed where the potentials put them, and those tagged 2 moved as one body. The undoped stacks' and crystalline oxides' values were calculated beforehand in the DFT code, with the same PAW files. A threshold shift is the vacuum step of a blank, which is the same stack with a layer of HfO₂, less this stack's.", "check_against_measurements": "This method missed its check: for six elements, differences between mean shifts were 0.32 V off, where 0.25 was allowed and predicting no change gives 0.44. That supports a large change's direction, and not its size. The other quantities are unchecked. No measured shift was compared for Ce. No measured shift was compared for Zr.", "limits": "There is no silicon channel, gate metal or fixed charge, and the layer was put at the interface by hand. The potentials have no explicit long-range electrostatics. PET-MAD's energies favour large dipoles more than r²SCAN's do, so it probably exaggerates differences between layers. The slab's free faces can set its gap. The melt's height is fixed by an assumed volume for each oxide, which the added thickness mostly repeats.", "note": "This is one small glass. Its step scatters from glass to glass by 0.6 to 1.2 V, depending on the layer, so only the mean of many is a prediction. A state's shares are as the DFT code divides it among the atoms, and another division would give other shares.", "zero_of_the_shifts": "The blank only adds HfO₂ to HfO₂, which should shift nothing, yet its vacuum step lies 0.26 ± 0.05 V from that of the stack with no layer, for an unknown cause. So the zero of these shifts is unsure by about that much, and those from the blank were mostly more negative than the measured ones.", "threshold_shift_of_all_cells_V": {"mean": -0.289, "standard_error": 0.06, "cells": 124, "mean_from_the_stack_with_no_layer": -0.02}, "r2SCAN": {"vacuum_step_hafnia_less_silica_eV": -1.259, "slab_gap_eV": 1.678, "highest_filled_state_shares": {"O": 0.95, "Si": 0.0, "Hf": 0.04, "Zr": 0.0, "Ce": 0.0}, "lowest_empty_state_shares": {"O": 0.04, "Si": 0.0, "Hf": 0.0, "Zr": 0.0, "Ce": 0.96}, "threshold_shift_V": -0.57, "largest_force_left_eV_per_angstrom": 0.102, "dopants": {"Ce": {"effective_coordination_number": 4.88, "oxygen_bond_angstrom": 2.242, "share_of_its_oxygens_on_Si": 0.4, "share_of_its_oxygens_on_Hf": 0.3}, "Zr": {"effective_coordination_number": 5.17, "oxygen_bond_angstrom": 2.069, "share_of_its_oxygens_on_Si": 0.31, "share_of_its_oxygens_on_Hf": 0.54}}, "Si_O_Si_bridges": 42, "oxygens_on_one_Si": 12, "O_O_bonds": 0}, "structure_from_the_learned_potentials": {"cell_angstrom": [10.5, 10.5, 29.0], "elements": "O O Si O O Si O O O O Si Si O Si O O Si Si Si O Si O O O Si Si O O O O Si Si O O O O Si O O O O O Si O Si Si O Si O O O O Si O O O O O O O O Si O Si Si Si O O Si O O O O O Hf O O O O O O Hf Hf Hf Hf O Hf Hf O O O O O O O Hf O Hf O O O O O O Hf O Hf Hf O O Hf O Hf O O O O O Hf Hf Hf O O Hf O O O Hf O O O Hf Hf O O Hf O O O O Hf Hf O O Zr O O O O O O O O O Zr O O Zr Ce Zr O O O Zr O Zr Ce O", "tags": "100111001101111001110010100101000110100000010100001100010110011111110101211221212111122111112222212112211222112221221111111122221112212212112222111111111111111111111111", "positions_angstrom": [[0.964, 7.855, 10.591], [4.109, 6.675, 7.318], [1.584, 4.051, 7.841], [9.376, 8.938, 11.681], [5.366, 6.653, 10.98], [8.531, 6.817, 13.9], [2.352, 7.379, 5.564], [8.678, 5.124, 7.458], [3.192, 2.003, 9.844], [8.784, 3.403, 9.538], [1.629, 8.667, 6.285], [5.776, 7.258, 12.427], [1.135, 8.53, 13.106], [1.266, 8.994, 9.401], [5.186, 0.815, 13.014], [1.655, 8.47, 7.911], [7.398, 9.168, 8.374], [2.065, 9.83, 13.19], [9.283, 10.109, 10.55], [0.58, 3.05, 14.153], [3.836, 0.393, 6.142], [2.869, 3.189, 7.373], [4.766, 6.539, 13.485], [0.127, 3.354, 7.676], [4.077, 6.021, 14.853], [7.943, 5.652, 6.094], [7.91, 9.407, 5.274], [10.44, 9.929, 9.417], [6.96, 10.434, 7.454], [9.382, 0.661, 14.583], [5.672, 6.67, 7.737], [6.789, 10.482, 5.833], [5.194, 10.15, 5.592], [2.509, 9.98, 9.672], [3.253, 9.739, 12.152], [5.534, 3.272, 6.499], [0.082, 7.922, 12.028], [0.074, 8.82, 5.797], [6.182, 8.06, 8.433], [6.534, 6.389, 6.406], [7.602, 4.289, 5.221], [2.514, 9.981, 5.89], [3.943, 3.288, 6.143], [4.9, 0.098, 10.34], [9.007, 8.393, 6.0], [4.792, 10.179, 11.918], [3.984, 0.674, 7.748], [2.973, 6.073, 6.312], [8.116, 2.613, 7.124], [3.692, 1.853, 5.389], [7.278, 6.952, 12.871], [1.884, 4.304, 9.406], [9.042, 3.619, 7.972], [3.614, 4.779, 5.489], [7.008, 1.477, 5.188], [1.991, 3.316, 11.706], [8.846, 6.849, 5.447], [9.858, 6.71, 12.864], [6.958, 4.656, 10.955], [8.65, 8.45, 7.598], [5.913, 5.393, 8.705], [3.671, 0.554, 9.35], [9.499, 0.979, 11.371], [7.959, 3.392, 10.938], [2.893, 3.49, 10.386], [5.602, 5.206, 10.299], [5.671, 8.868, 12.286], [3.186, 4.692, 14.805], [7.038, 2.917, 5.958], [7.866, 9.787, 9.794], [1.665, 5.462, 7.063], [4.301, 4.277, 10.554], [0.57, 6.046, 23.805], [1.568, 6.029, 19.697], [2.825, 4.334, 19.674], [8.21, 7.788, 21.796], [5.49, 0.792, 21.992], [1.046, 0.825, 18.425], [8.255, 2.536, 23.751], [4.103, 9.516, 20.1], [0.565, 2.547, 23.81], [5.315, 9.536, 18.46], [2.698, 7.757, 19.715], [0.15, 6.08, 18.163], [5.393, 6.113, 18.35], [0.563, 9.549, 23.812], [6.962, 4.287, 23.378], [7.974, 7.778, 19.655], [9.358, 9.554, 20.128], [5.48, 2.744, 16.379], [0.517, 5.716, 16.232], [6.532, 7.872, 18.072], [8.21, 4.285, 21.793], [8.254, 9.533, 23.757], [5.489, 4.292, 21.988], [1.712, 7.798, 23.382], [0.24, 0.794, 21.994], [0.247, 2.693, 18.516], [2.96, 7.804, 21.796], [0.161, 2.462, 16.519], [4.282, 4.365, 18.278], [8.21, 0.784, 21.798], [5.489, 7.795, 21.99], [6.893, 2.621, 19.726], [2.618, 0.834, 19.752], [0.238, 7.797, 21.996], [4.374, 2.543, 22.277], [6.961, 7.788, 23.381], [8.923, 0.107, 17.806], [4.457, 9.646, 16.507], [1.71, 0.797, 23.386], [8.259, 6.032, 23.751], [9.626, 2.542, 22.28], [3.914, 0.935, 18.232], [5.813, 2.54, 23.805], [3.006, 9.549, 23.756], [2.625, 10.0, 14.715], [9.497, 4.367, 18.254], [8.036, 4.366, 19.638], [0.114, 9.492, 18.454], [6.783, 4.396, 15.741], [6.427, 0.713, 18.138], [1.445, 7.903, 17.954], [7.924, 0.702, 19.592], [2.961, 4.295, 21.792], [3.011, 6.047, 23.746], [3.008, 2.55, 23.754], [9.628, 6.041, 22.279], [1.633, 2.671, 20.016], [1.592, 9.472, 19.941], [4.128, 6.12, 20.116], [9.624, 9.544, 22.283], [6.959, 0.787, 23.383], [6.831, 9.514, 19.959], [5.817, 6.041, 23.802], [4.378, 6.044, 22.274], [9.326, 6.077, 20.131], [0.24, 4.292, 21.994], [9.35, 2.398, 20.015], [1.628, 4.143, 17.933], [1.715, 4.295, 23.381], [4.373, 9.544, 22.281], [5.812, 9.54, 23.809], [2.96, 0.801, 21.799], [0.336, 2.461, 12.313], [3.955, 7.734, 18.089], [8.653, 8.153, 14.831], [2.669, 2.021, 15.634], [9.059, 3.45, 12.141], [6.85, 0.136, 15.141], [6.914, 3.018, 14.279], [8.166, 5.552, 14.873], [3.076, 7.193, 15.325], [6.884, 4.55, 17.778], [1.481, 4.074, 15.727], [6.792, 6.028, 19.832], [7.034, 2.105, 11.258], [0.898, 1.042, 15.274], [7.524, 1.408, 13.199], [2.659, 8.684, 16.396], [1.202, 0.702, 13.1], [9.38, 7.741, 18.135], [5.305, 5.782, 15.957], [5.317, 2.511, 18.439], [4.112, 2.576, 20.174], [8.528, 9.881, 15.806], [4.63, 1.055, 15.353], [0.621, 9.752, 16.346]]}, "structure_after_r2SCAN": {"cell_angstrom": [10.5, 10.5, 29.0], "elements": "O O Si O O Si O O O O Si Si O Si O O Si Si Si O Si O O O Si Si O O O O Si Si O O O O Si O O O O O Si O Si Si O Si O O O O Si O O O O O O O O Si O Si Si Si O O Si O O O O O Hf O O O O O O Hf Hf Hf Hf O Hf Hf O O O O O O O Hf O Hf O O O O O O Hf O Hf Hf O O Hf O Hf O O O O O Hf Hf Hf O O Hf O O O Hf O O O Hf Hf O O Hf O O O O Hf Hf O O Zr O O O O O O O O O Zr O O Zr Ce Zr O O O Zr O Zr Ce O", "tags": "100111001101111001110010100101000110100000010100001100010110011111110101211221212111122111112222212112211222112221221111111122221112212212112222111111111111111111111111", "positions_angstrom": [[1.056, 7.872, 10.563], [4.109, 6.675, 7.318], [1.584, 4.051, 7.841], [9.449, 8.904, 11.647], [5.491, 6.705, 10.929], [8.688, 6.815, 13.821], [2.352, 7.379, 5.564], [8.678, 5.124, 7.458], [3.284, 2.054, 9.842], [8.801, 3.41, 9.534], [1.629, 8.667, 6.285], [5.95, 7.314, 12.353], [1.212, 8.568, 13.073], [1.3, 9.02, 9.386], [5.246, 0.801, 12.964], [1.655, 8.47, 7.911], [7.398, 9.168, 8.374], [2.199, 9.827, 13.114], [9.315, 10.076, 10.526], [0.69, 3.055, 14.065], [3.836, 0.393, 6.142], [2.869, 3.189, 7.373], [4.916, 6.643, 13.409], [0.127, 3.354, 7.676], [4.223, 6.071, 14.746], [7.943, 5.652, 6.094], [7.91, 9.407, 5.274], [10.45, 9.914, 9.379], [6.96, 10.434, 7.454], [9.545, 0.692, 14.488], [5.672, 6.67, 7.737], [6.789, 10.482, 5.833], [5.194, 10.15, 5.592], [2.494, 10.06, 9.679], [3.404, 9.596, 12.116], [5.534, 3.272, 6.499], [0.187, 7.924, 11.991], [0.074, 8.82, 5.797], [6.182, 8.06, 8.433], [6.534, 6.389, 6.406], [7.602, 4.289, 5.221], [2.514, 9.981, 5.89], [3.943, 3.288, 6.143], [4.942, 0.1, 10.289], [9.007, 8.393, 6.0], [4.899, 10.16, 11.859], [3.984, 0.674, 7.748], [2.973, 6.073, 6.312], [8.116, 2.613, 7.124], [3.692, 1.853, 5.389], [7.44, 6.96, 12.787], [1.902, 4.314, 9.398], [9.042, 3.619, 7.972], [3.614, 4.779, 5.489], [7.008, 1.477, 5.188], [2.033, 3.343, 11.691], [8.846, 6.849, 5.447], [10.012, 6.675, 12.8], [6.962, 4.622, 10.972], [8.65, 8.45, 7.598], [5.913, 5.393, 8.705], [3.696, 0.587, 9.344], [9.536, 0.943, 11.35], [7.985, 3.38, 10.933], [2.934, 3.532, 10.38], [5.639, 5.229, 10.299], [5.897, 8.929, 12.196], [3.33, 4.745, 14.665], [7.038, 2.917, 5.958], [7.883, 9.769, 9.797], [1.665, 5.462, 7.063], [4.307, 4.36, 10.578], [0.775, 6.117, 23.667], [1.769, 6.084, 19.555], [3.016, 4.397, 19.535], [8.415, 7.859, 21.658], [5.694, 0.863, 21.853], [1.281, 0.882, 18.27], [8.459, 2.607, 23.612], [4.308, 9.594, 19.953], [0.769, 2.618, 23.672], [5.529, 9.601, 18.321], [2.898, 7.818, 19.587], [0.333, 6.151, 18.035], [5.587, 6.179, 18.222], [0.768, 9.62, 23.673], [7.167, 4.358, 23.24], [8.171, 7.843, 19.518], [9.555, 9.622, 19.999], [5.61, 2.805, 16.274], [0.679, 5.771, 16.102], [6.731, 7.936, 17.932], [8.415, 4.356, 21.654], [8.459, 9.604, 23.618], [5.694, 4.363, 21.85], [1.917, 7.869, 23.244], [0.444, 0.865, 21.856], [0.449, 2.747, 18.395], [3.165, 7.874, 21.657], [0.327, 2.514, 16.406], [4.482, 4.434, 18.159], [8.415, 0.855, 21.66], [5.694, 7.866, 21.852], [7.096, 2.693, 19.612], [2.836, 0.899, 19.61], [0.442, 7.868, 21.857], [4.579, 2.614, 22.139], [7.165, 7.859, 23.243], [9.119, 0.188, 17.693], [4.626, 9.699, 16.374], [1.915, 0.868, 23.247], [8.464, 6.103, 23.613], [9.83, 2.612, 22.141], [4.117, 1.012, 18.069], [6.018, 2.611, 23.667], [3.21, 9.62, 23.617], [2.762, 10.048, 14.632], [9.705, 4.424, 18.14], [8.235, 4.431, 19.505], [0.315, 9.566, 18.349], [6.923, 4.413, 15.625], [6.622, 0.792, 18.012], [1.627, 7.965, 17.848], [8.121, 0.776, 19.466], [3.166, 4.366, 21.654], [3.216, 6.118, 23.608], [3.213, 2.621, 23.616], [9.832, 6.112, 22.141], [1.836, 2.73, 19.886], [1.797, 9.54, 19.818], [4.331, 6.198, 19.978], [9.828, 9.615, 22.144], [7.164, 0.858, 23.244], [7.029, 9.58, 19.816], [6.022, 6.112, 23.664], [4.582, 6.115, 22.135], [9.526, 6.156, 19.984], [0.444, 4.363, 21.856], [9.555, 2.45, 19.886], [1.829, 4.189, 17.785], [1.92, 4.366, 23.242], [4.578, 9.615, 22.142], [6.017, 9.611, 23.67], [3.165, 0.872, 21.66], [0.393, 2.446, 12.25], [4.146, 7.798, 17.952], [8.828, 8.158, 14.735], [2.823, 2.071, 15.506], [9.098, 3.422, 12.119], [7.033, 0.135, 15.067], [7.02, 2.994, 14.195], [8.322, 5.546, 14.776], [3.215, 7.229, 15.236], [7.074, 4.587, 17.646], [1.625, 4.128, 15.601], [6.993, 6.087, 19.688], [7.094, 2.063, 11.217], [1.053, 1.082, 15.174], [7.624, 1.345, 13.139], [2.831, 8.726, 16.299], [1.376, 0.719, 12.976], [9.566, 7.821, 17.994], [5.458, 5.815, 15.835], [5.522, 2.581, 18.331], [4.316, 2.633, 20.037], [8.733, 9.885, 15.723], [4.768, 1.109, 15.27], [0.747, 9.785, 16.227]]}, "run_times": ["melt and quench of 2 cells with the learned potential PET-MAD, 64 runs (168 atoms): 2,177 to 7,781 s each on 4 vCPUs (AMD EPYC, Intel Xeon).", "r²SCAN relaxation, 128 runs (168 atoms): 385 to 3,536 s each on 16 vCPUs (AMD EPYC, Intel Xeon).", "HSE06 single point, 4 runs (168 atoms): 550 to 2,776 s each on 16 vCPUs (AMD EPYC, Intel Xeon)."]}